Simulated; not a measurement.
{"formula": "Sr3CaPa2N6", "space_group": "C2/m", "property": "refractive index and optical absorption", "method": {"name": "r²SCAN by independent particles, moved to HSE06's gap, without excitons, local fields, phonons or spin–orbit coupling", "program": "our DFT code", "known_error": "In our tests on 54 crystals with direct gaps over 1.2 eV, it missed the refractive index measured below the gap by 3% on average, while Abbe numbers were about a quarter too high, and absorption near the edge was often only half the measured."}, "notes": ["If p, d or f levels of Pa form a band edge, spin–orbit coupling mixes them, which can brighten a weak or forbidden transition, though not one that parity forbids, and can shrink the spread between polarisations. r²SCAN misplaces the f levels of Pa, so the transitions from or to them are unreliable.", "The onsets share the error of HSE06's gap. In our three tests on gaps that end in an empty f level, HSE06 without spin–orbit coupling lay 0 to 1.1 eV above the measured optical gap.", "Coordinates of k are in the reciprocal axes of the conventional cell.", "The remaining notes are on the crystal's structure and ground state.", "Few compounds of Pa have been made, so a missing competing phase is likelier than usual.", "The gap in r²SCAN is typically 20 to 30% too narrow, by our tests.", "With spin–orbit coupling a gap in r²SCAN is usually too narrow, so it needn't be nearer the real one than the gap without."], "caution": "Some of these results are doubtful; see the notes after them.", "values": {"refractive_index_at_long_wavelengths": 2.47, "electronic_permittivity": 6.11, "refractive_index_at_589_nm": 2.67, "refractive_index_at_589_nm_by_polarisation": {"at 9° from c": 2.58, "nearly perpendicular to the bc plane": 2.69, "along b": 2.75}, "birefringence_at_long_wavelengths": 0.128, "birefringence_at_589_nm": 0.171, "abbe_number": null, "onset_of_direct_absorption_at_1_per_μm_eV": 2.28, "onset_above_band_gap_eV": 0.28, "onset_of_direct_absorption_at_10_per_μm_eV": 3.12, "direct_absorption_at_589_nm_per_μm": 0.057, "efficiency_of_an_ideal_solar_cell_0.5_μm_thick_by_direct_absorption_percent": 13.7}, "structure": {"cell": {"a": 15.661, "b": 3.642, "c": 7.311, "beta": 104.75}, "sites": [["Sr", "2a", 0, 0, 0], ["Sr", "4i", 0.3384, 0, 0.6659], ["Ca", "2c", 0, 0, 0.5], ["Pa", "4i", 0.3359, 0, 0.1751], ["N", "4i", 0.1675, 0, 0.6204], ["N", "4i", 0.1809, 0, 0.0547], ["N", "4i", 0.4786, 0, 0.2442]], "relaxed_in": "r²SCAN", "starting_structure": "a calculated one from the Alexandria database"}, "ground_state": {"method": "r²SCAN", "program": "our DFT code", "energy_above_hull_meV_per_atom": 29, "magnetic_order": "none"}, "repeats": [{"of": "an absorption spectrum", "report": ["Where the record gives no value, any figure that this repeat has for it isn't a value either.", "Optical spectrum by independent particles, in VASP with r²SCAN, on the structure that r²SCAN relaxed in our DFT code, without excitons, local fields, phonons or spin–orbit coupling. It takes from our DFT code what the highest bands add to ε₁. VASP's own direct gap at our DFT code's k-point is 1.26 eV, against 1.25 in our DFT code. VASP's spectrum is moved to the first run's gaps in HSE06, which weren't repeated here. VASP's usual k-meshes left some of the spectrum's values unsettled, so they are all from a denser run.", "It gives: Kane energy of the transition across the least direct gap, 0.02 eV; spread of the onset of absorption between polarisations, 0.53 eV; refractive index at 589 nm, 2.66; birefringence at 589 nm, 0.161; electronic permittivity by independent particles, 6.10; long-wave birefringence by independent particles, 0.126.", "What follows moves so much on a coarser k-mesh that VASP's result doesn't count as converged, and so it is set aside: photon energy at which absorption reaches 1 per μm, 2.35 eV (2.39 eV on the coarser); height of the onset of absorption above the band gap, 0.35 eV (0.40 eV on the coarser); absorption coefficient at 589 nm, 0.04 per μm (0.03 per μm on the coarser); limiting solar efficiency of a film 500 nm thick, 12.5% (11.8% on the coarser)."]}], "notes_on_the_results": {"notes": ["Every transition is moved up by 0.74 eV, which makes the least direct gap 2.00 eV, as in HSE06. That is also its band gap, to within 0.02 eV.", "The transition across r²SCAN's least direct gap, at the zone-boundary point k = (1, 0, 0), is weak: its Kane energy 2|p|²/m is 0.02 eV, as a mean over polarisations. No transition at that point up to 3.0 eV higher has a mean Kane energy of 1 eV.", "Some polarisation reaches 1 per μm at 2.21 eV, and at 2.78 eV all of them do, a spread of 0.57 eV. The first polarisation lies along b and the last at 4° from a, 90° apart.", "Up to 9 eV, the mean ε₂, smoothed by 0.1 eV, has a peak of 6.3 at 5.8 eV.", "Light of 589 nm lies above the direct gap, so the index there is the real part of a complex one, which we haven't tested and which can change fast with the wavelength. The mean index rises by 0.1595 from 656 to 486 nm, for an Abbe number of 10.5, which doesn't count, since the crystal absorbs at or near those wavelengths.", "Sunlight (AM1.5G) offers 14.7 mA/cm² above the band gap of 1.99 eV, of which a film 500 nm thick on a mirror, with no reflection at its front, absorbs 8.9. With only the radiative loss of a perfect absorber with that gap, a film's efficiency would be 13.7%.", "Spin–orbit coupling, which is left out, narrows the least direct gap by 0.24 eV, and may move the onsets by as much. The absorption at 589 nm could then be much stronger."]}, "run_times": {"this_property": ["Our DFT code, HSE06 single point with band energies (12 atoms, 80 k-points, bands at 3 k-points): 70 s on 16 vCPUs (AMD EPYC).", "Our DFT code, r²SCAN single point with independent-particle optics (12 atoms, 96 k-points, 134 bands, k·p interpolation between the k-points): 1.8 min on 4 vCPUs (Intel Xeon).", "Our DFT code, r²SCAN single point with independent-particle optics (12 atoms, 96 k-points, 1 k-point for the optics, 61 empty bands): 27 s on 4 vCPUs (AMD EPYC).", "Together these used 28 vCPU-minutes."]}}